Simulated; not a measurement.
{"formula": "C4H20Cl4CoN2O4", "space_group": "P-1", "property": "band gap", "method": {"name": "HSE06, without phonons or spin–orbit coupling", "program": "dft", "known_error": "In our tests on 44 magnetic insulators of 3d metals, HSE06 missed the measured gap, mostly an edge of absorption, by 0.7 eV on average, and was usually too wide."}, "notes": ["The least direct gap is taken within one spin.", "Excitations within a partly filled d shell can absorb light far below this gap.", "Coordinates of k are in the reciprocal axes of the conventional cell.", "The remaining notes are on the crystal's structure and ground state.", "r²SCAN+U+rVV10 can choose the wrong magnetic order, or give one to a crystal that really has none."], "caution": "The crystal's structure or ground state is in some doubt; see the notes after the results.", "structure": {"cell": {"a": 6.227, "b": 6.551, "c": 8.347, "alpha": 83.02, "beta": 86.02, "gamma": 85.74}, "sites": [["N", "2i", 0.309, 0.2568, 0.4266], ["H", "2i", 0.0384, 0.4988, 0.2283], ["H", "2i", 0.0893, 0.8061, 0.73], ["H", "2i", 0.1715, 0.4367, 0.0446], ["H", "2i", 0.2146, 0.8024, 0.2349], ["H", "2i", 0.2205, 0.3689, 0.4829], ["H", "2i", 0.231, 0.1225, 0.4505], ["H", "2i", 0.3941, 0.8466, 0.1013], ["H", "2i", 0.4362, 0.1948, 0.1978], ["H", "2i", 0.4567, 0.2344, 0.4787], ["H", "2i", 0.4435, 0.4549, 0.2367], ["Co", "1a", 0, 0, 0], ["C", "2i", 0.1348, 0.3788, 0.1706], ["C", "2i", 0.3449, 0.3221, 0.25], ["O", "2i", 0.0086, 0.2046, 0.173], ["O", "2i", 0.2417, 0.8181, 0.1172], ["Cl", "2i", 0.2088, 0.7504, 0.4907], ["Cl", "2i", 0.277, 0.1623, 0.8174]], "relaxed_in": "r²SCAN+U+rVV10 (U = 2.3 eV on Co)", "starting_structure": "a measured one from the Crystallography Open Database"}, "values": {"band_gap_eV": 4.85, "gap_type": "indirect", "valence_top_at": "zone-boundary point k = (0.5, 0, 0.5)", "conduction_bottom_at": "Γ", "least_direct_gap_eV": 4.91, "least_direct_gap_at": "zone-boundary point k = (0, 0.5, 0)", "sizes_of_the_largest_moments_within_atomic_spheres_μB": {"Co": 2.63}}, "ground_state": {"method": "r²SCAN+U+rVV10", "program": "dft", "energy_above_hull_meV_per_atom": 79, "band_gap_eV": 3.73, "magnetic_order": "ferromagnetic", "kind_of_order_is_decided_in_this_method": false}, "notes_on_the_results": {"notes": ["Both edges belong to the minority spin.", "The remaining notes are on the crystal's structure and ground state.", "The magnetic order is undecided, since the lowest states are too close to rank with confidence.", "The gap depends on the order: in r²SCAN+U+rVV10 and on the same k-points, another state, with opposed spins and no net moment, has a gap that is 0.10 eV wider."]}, "run_times": {"this_property": ["HSE06 single point with band energies (35 atoms, 18 k-points, bands at 8 k-points, spin-polarised): 50 s on 16 vCPUs (AMD EPYC)."]}}